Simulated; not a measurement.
{"formula": "SrBiO3", "space_group": "P2_1/c", "property": "surface energy and band edges", "of": {"face": "(0 0 1)", "terminations": ["2 O, with 2 Bi at 0.47 Å beneath it as cut", "O, with 2 Sr at 0.11 Å beneath it as cut"]}, "method": {"name": "r²SCAN on a slab, with HSE06 for the band edges that are marked so", "program": "dft", "known_error": "In our tests on ten faces, ionisation energies were on average 0.4 eV off in HSE06 and 0.8 in r²SCAN, and up to 1.1 and 1.7 too low (MgO), and seven faces' affinities 0.3 and 0.4 eV off on average, and up to 0.9 and 1.2; the surface energy is untested."}, "notes": ["The band edges are the crystal's own, and leave out the face's states in the gap, which either side may hold.", "The cut breaks 16.5 Sr–O (2.53 to 3.06 Å) and 5.5 Bi–O (2.13 to 2.33 Å) bonds per nm², for the two new faces together.", "The slab's two sides differ, so its energy and stress are their means, and any pair of numbers is in the order of the terminations.", "The slab is bare and stoichiometric. A learned potential (PET-OMat) chose its cut and starting positions, from which r²SCAN relaxed it, with its middle held. A reconstruction may have been missed.", "The remaining notes are on the crystal's structure and ground state.", "With spin–orbit coupling a gap in r²SCAN is usually too narrow, so it needn't be nearer the real one than the gap without."], "caution": "The crystal's structure or ground state is in some doubt; see the notes after the results.", "values": {"mean_surface_energy_J_per_m2": 0.86, "ionisation_energy_eV": [4.89, 3.21], "electron_affinity_eV": [4.17, 2.49], "ionisation_energy_hse06_eV": [5.12, 3.56], "electron_affinity_hse06_eV": [3.92, 2.36], "empty_surface_states_below_conduction_bottom_eV": 0.44, "mean_tensile_surface_stress_averaged_over_directions_N_per_m": 0.6, "outer_atoms_move_out_from_slab_middle_A": [{"O": -0.29}, {"O": -0.06}]}, "structure": {"cell": {"a": 5.948, "b": 6.128, "c": 10.362, "beta": 124.94}, "sites": [["Sr", "4e", 0.2365, 0.0502, 0.7507], ["Bi", "2a", 0, 0, 0], ["Bi", "2d", 0.5, 0, 0.5], ["O", "4e", 0.1298, 0.2154, 0.4413], ["O", "4e", 0.2344, 0.6932, 0.4476], ["O", "4e", 0.3419, 0.0417, 0.2376]], "relaxed_in": "r²SCAN", "starting_structure": "a measured one from the Crystallography Open Database", "slab": {"atoms": 60, "thickness_A": 25.5, "surface_cell": {"a": 5.95, "b": 6.13, "gamma": 90.0}}}, "ground_state": {"method": "r²SCAN", "program": "dft", "energy_above_hull_meV_per_atom": 0, "magnetic_order": "none"}, "notes_on_the_results": {"notes": ["The values leave out spin–orbit coupling, which takes the crystal's gap from 0.72 to 0.62 eV, and can move both band edges.", "The remaining notes are on the crystal's structure and ground state.", "Learned potentials relaxed some other structures of this formula and put them higher, and DFT didn't calculate them, so one may still be lower.", "At its size, the gap in r²SCAN is typically 20 to 40% too narrow, by our tests, and can be under half the real one."]}, "run_times": {"this_property": ["The learned potential PET-OMat, first guess at the structure, which DFT may not use (20 atoms): 11 s on 4 vCPUs (Intel Xeon).", "The learned potential PET-OMat, screening and relaxations of candidate slabs, 4 runs (at most 128 atoms): from 98 s (1 face) to 17 min (14 faces) on 16 vCPUs (AMD EPYC), summing to 23 min.", "r²SCAN relaxation in a fixed cell, 6 runs (cell with vacuum): from 4.4 min (40 atoms, 16 k-points, 7 steps) to 18 min (60 atoms, 12 k-points, 10 steps) on 16 vCPUs, summing to 51 min.", "r²SCAN single point, 11 runs: from 7 s (20 atoms, 100 k-points) to 3.2 min (60 atoms, 25 k-points, cell with vacuum) on 16 vCPUs (AMD EPYC), summing to 11 min.", "r²SCAN single point, 2 runs (40 atoms, 6 k-points, cell with vacuum): 39 to 72 s each on 4 vCPUs (AMD EPYC).", "r²SCAN single point with band energies, 3 runs (60 atoms, cell with vacuum): from 3.4 min (20 k-points, bands at 29 k-points) to 7.1 min (25 k-points, bands at 29 k-points) on 16 vCPUs (AMD EPYC), summing to 15 min.", "r²SCAN single point with band energies, 2 runs (20 atoms, bands at 1 k-point): 12 s (60 k-points) and 12 s (75 k-points) on 4 vCPUs (AMD EPYC).", "HSE06 single point with band energies (20 atoms, 60 k-points, bands at 6 k-points): 9.9 min on 16 vCPUs (Intel Xeon).", "HSE06 single point, 3 runs (40 atoms, cell with vacuum): from 5.0 min (9 k-points) to 17 min (6 k-points) on 16 vCPUs, summing to 30 min.", "Together these used 37 vCPU-hours.", "These runs were for 3 cuts of its faces together."]}}